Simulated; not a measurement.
{"formula": "Ba3GaAs", "space_group": "C2/m", "property": "plasma frequency and Fermi velocity", "method": {"name": "r²SCAN+rVV10", "program": "The DFT code and BoltzTraP2 26.3.1", "known_error": "In our tests on 28 metals, its plasma frequencies missed the measured ones by 13% in the median and were mostly too high, most of all in the magnets Fe and FeSn, at 1.7 and 2.6 times the measured."}, "notes": ["BoltzTraP2 interpolated the bands from 431 irreducible k-points. The sums over the Fermi surface are at 300 K, without spin–orbit coupling. The plasma frequency is Drude's, unscreened. All electrons are taken to have one mean free path λ, which isn't calculated. Correlations that make electrons heavier are left out.", "These are the figures of the magnetic order that is given, and can change much with that order."], "caution": "Some of these results are doubtful; see the notes after them.", "structure": {"cell": {"a": 17.664, "b": 4.509, "c": 9.414, "beta": 93.5}, "sites": [["Ba", "4i", 0.0509, 0, 0.1595], ["Ba", "4i", 0.2381, 0, 0.8244], ["Ba", "4i", 0.3983, 0, 0.4174], ["Ga", "4i", 0.2148, 0, 0.4437], ["As", "4i", 0.3902, 0, 0.0688]], "relaxed_in": "r²SCAN+rVV10", "starting_structure": "a calculated one from the Alexandria database"}, "values": {"plasma_frequency_eV": 0.94, "rms_fermi_velocity_1e5_m_per_s": 2.61, "resistivity_times_mean_free_path_1e-16_ohm_m2": 151, "lowest_plasma_frequency_eV": 0.61, "highest_plasma_frequency_eV": 1.11, "resistivity_times_mean_free_path_along_best_axis_1e-16_ohm_m2": 110, "resistivity_times_mean_free_path_along_worst_axis_1e-16_ohm_m2": 334, "spin_polarisation_of_current_percent": 71}, "ground_state": {"method": "r²SCAN+rVV10", "program": "dft", "energy_above_hull_meV_per_atom": 84, "magnetic_order": "ferrimagnetic"}, "notes_on_the_results": {"notes": ["The plasma frequency is 1.11 eV along b, 1.03 at 19° from a and 0.61 at 19° from the normal to the ab plane, with a root mean square of 0.94.", "The resistivity times λ is 110 × 10⁻¹⁶ Ω m² along b, 129 at 18° from a and 334 at 18° from the normal to the ab plane, with a harmonic mean of 151.", "The mean plasma frequency is 0.36 eV for the spin of the positive moments and 0.87 eV for the spin of the negative moments, which add in squares. In these sums the two spins have 0.03 and 0.16 states per eV and atom, with root-mean-square velocities of 2.59 and 2.61 × 10⁵ m/s. With one relaxation time, the current's spin polarisation is 71%, in favour of the spin of the negative moments.", "In this method it has few carriers, whose number rests on a slight overlap of the bands, so these figures are only rough.", "The remaining notes are on the crystal's structure and ground state.", "DFT often gives a metal weak moments that the real one lacks, so this one's may not be real."]}, "run_times": {"this_property": ["r²SCAN+rVV10 single point with band energies, 5 runs (10 atoms, 270 k-points, spin-polarised): from 36 s (bands at 58 k-points) to 72 s (bands at 320 k-points) on 16 vCPUs, summing to 4.6 min.", "BoltzTraP2, band interpolation and Boltzmann transport, 3 runs (10 atoms): from 3 s (9 bands, 58 irreducible k-points) to 4 s (10 bands, 431 irreducible k-points) on 4 vCPUs (AMD EPYC), summing to 11 s.", "Together these used 74 vCPU-minutes."]}}